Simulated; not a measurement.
{"formula": "Ni3CuAl2", "space_group": "Cmmm", "property": "electric field gradients and quadrupole couplings", "method": {"name": "r²SCAN", "program": "our DFT code", "known_error": "In our tests on 74 crystals, 83 quadrupole couplings of various elements lay typically 10% from the measured ones, and within 25% four times in five, though small ones can be far off."}, "notes": ["The gradients are for atoms at rest. Vzz is the tensor's principal value of largest size. A coupling is the size of eQVzz/h, for the isotope's tabulated quadrupole moment Q (Stone, IAEA, INDC(NDS)-0833, 2021). A site's number counts its element's sites in the structure's order."], "caution": "Some of these results are doubtful; see the notes after them.", "values": {"sites": {"Ni1": {"Vzz_1e21_V_per_m2": -3.32, "asymmetry": 0.96, "isotope": "61Ni", "quadrupole_coupling_size_MHz": 13.0, "highest_NQR_line_MHz": 7.42}, "Ni2": {"Vzz_1e21_V_per_m2": -3.69, "asymmetry": 0.35, "isotope": "61Ni", "quadrupole_coupling_size_MHz": 14.5, "highest_NQR_line_MHz": 7.37}, "Cu": {"Vzz_1e21_V_per_m2": -3.13, "asymmetry": 0.26, "Vzz_axis": "along a", "isotope": "63Cu", "quadrupole_coupling_size_MHz": 16.7, "highest_NQR_line_MHz": 8.42}, "Al": {"Vzz_1e21_V_per_m2": 0.42, "asymmetry": 0.94, "isotope": "27Al", "quadrupole_coupling_size_MHz": 1.5, "highest_NQR_line_MHz": 0.401}}}, "structure": {"cell": {"a": 3.451, "b": 11.284, "c": 3.531}, "sites": [["Ni", "2a", 0, 0, 0], ["Ni", "4j", 0, 0.1664, 0.5], ["Cu", "2c", 0.5, 0, 0.5], ["Al", "4i", 0, 0.3404, 0]], "relaxed_in": "r²SCAN", "starting_structure": "a calculated one from the Alexandria database"}, "ground_state": {"method": "r²SCAN", "program": "our DFT code", "energy_above_hull_meV_per_atom": 62, "magnetic_order": "none"}, "notes_on_the_results": {"notes": ["By Löwdin's projections, Cu's d orbitals hold 9.69 electrons, and dxy + dx²−y² − (dxz + dyz)/2 − dz² is −0.02, with z along the axis of Vzz. These counts move charge from anions to cations, so they compare only between sites with like neighbours, and to about 0.03 electron. A positive imbalance makes Vzz more positive, but uneven p orbitals, which aren't counted, often outweigh it.", "The gradient at Ni1 and Ni2 is less sure than the known error says. In our repeats of gradients over 0.3 × 10²¹ V/m² that passed our other checks, our DFT code's and VASP's sizes differed by over a quarter at 17 of 48 sites of Ni and 12 of 44 of Ir, against 4% of all others.", "At Ni1, Ni2 and Al, a coarser mesh of k-points may change the gradient by up to a quarter, or by 0.04 × 10²¹ V/m² where it is small.", "Where the asymmetry is near 1, Vzz's sign and axis say little.", "The remaining notes are on the crystal's structure and ground state.", "Another structure of this formula, one from Alexandria in space group P4/mmm, lies 29 meV per atom below the crystal."]}, "run_times": {"this_property": ["Our DFT code, r²SCAN single point with electric field gradients (6 atoms, 5,760 k-points): 15 s on 16 vCPUs (AMD EPYC).", "Our DFT code, r²SCAN single point with electric field gradients (6 atoms, 2,592 k-points): 39 s on 4 vCPUs (Intel Xeon).", "Our DFT code, r²SCAN single point (6 atoms, 1,344 k-points): 26 s on 4 vCPUs (Intel Xeon).", "Together these used 8.3 vCPU-minutes."]}}